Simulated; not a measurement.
{"formula": "Na2SrAg2Sb2", "space_group": "R-3m", "property": "electric field gradients and quadrupole couplings", "method": {"name": "r²SCAN+rVV10", "program": "dft", "known_error": "In our tests on 74 crystals, 83 quadrupole couplings of various elements lay typically 10% from the measured ones, and within 25% four times in five, though small ones can be far off."}, "notes": ["The gradients are for atoms at rest. Vzz is the tensor's principal value of largest size. A coupling is the size of eQVzz/h, for the isotope's tabulated quadrupole moment Q (Stone, IAEA, INDC(NDS)-0833, 2021).", "Spin–orbit coupling is left out, which can move the gradients at and beside Sb. In our tests it moved some heavy elements' by next to nothing, and Bi's in Bi₂Se₃ by over half.", "The remaining notes are on the crystal's structure and ground state.", "With spin–orbit coupling a gap in r²SCAN+rVV10 is usually too narrow, so it needn't be nearer the real one than the gap without."], "caution": "The crystal's structure or ground state is in some doubt; see the notes after the results.", "values": {"sites": {"Na": {"Vzz_1e21_V_per_m2": -0.23, "asymmetry": 0.0, "isotope": "23Na", "quadrupole_coupling_size_MHz": 0.586, "highest_NQR_line_MHz": 0.293}, "Sr": {"Vzz_1e21_V_per_m2": 0.51, "asymmetry": 0.0, "isotope": "87Sr", "quadrupole_coupling_size_MHz": 3.74, "highest_NQR_line_MHz": 0.623}, "Ag": {"Vzz_1e21_V_per_m2": 15.9, "asymmetry": 0.0}, "Sb": {"Vzz_1e21_V_per_m2": -8.84, "asymmetry": 0.0, "Vzz_axis": "along c", "isotope": "121Sb", "quadrupole_coupling_size_MHz": 116, "highest_NQR_line_MHz": 34.8}}}, "structure": {"cell": {"a": 4.822, "c": 27.226}, "sites": [["Na", "6c", 0, 0, 0.136], ["Sr", "3a", 0, 0, 0], ["Ag", "6c", 0, 0, 0.4124], ["Sb", "6c", 0, 0, 0.2556]], "relaxed_in": "r²SCAN+rVV10", "starting_structure": "a calculated one from the Alexandria database"}, "ground_state": {"method": "r²SCAN+rVV10", "program": "dft", "energy_above_hull_meV_per_atom": 13, "magnetic_order": "none"}, "notes_on_the_results": {"notes": ["By Löwdin's projections, Sb's p orbital along the axis of Vzz holds 1.53 electrons, and the two across it 1.40 each on average. These counts move charge from anions to cations, so they compare only between sites with like neighbours, and to about 0.03 electron. In our tests an imbalance of under 0.2 electron followed the gradient poorly.", "The remaining notes are on the crystal's structure and ground state.", "In r²SCAN+rVV10, a gap as narrow as this crystal's is often half the real one, or less."]}, "run_times": {"this_property": ["r²SCAN+rVV10 single point with electric field gradients (7 atoms, 256 k-points): 20 s on 4 vCPUs (Intel Xeon).", "r²SCAN+rVV10 single point (7 atoms, 256 k-points): 36 s on 4 vCPUs (Intel Xeon).", "Together these used 3.7 vCPU-minutes."]}}